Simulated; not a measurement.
{"material": "amorphous SiO₂/largely crystalline HfO₂ with an oxide layer of 75% P and 25% Po", "family": "dipole layers between amorphous silica and largely crystalline hafnia", "design": {"dopant": "P", "codopant": "Po", "share": 25}, "added_cations_1e14_per_cm2": {"P": 5.44, "Po": 1.81}, "method": "Learned potentials made this structure. NEP89 quenched the two films, and PET-MAD relaxed them, and then, with every mass set to 25 u, melted the middle of the stack at 5000 K, held it at 3200 K for 4.5 ps, cooled it to 1400 K in 9 ps and then to 100 K, and relaxed it. r²SCAN at 500 eV (PAW, Γ point, dipole correction) then relaxed it for up to 12 steps, towards 0.12 eV/Å. Atoms tagged 0 stayed where the potentials put them, and those tagged 2 moved as one body. The undoped stacks' and crystalline oxides' values were calculated beforehand in the DFT code, with the same PAW files. A threshold shift is the vacuum step of a blank, which is the same stack with a layer of HfO₂, less this stack's. In trials with P alone, no chain of bonds joined the silica to the hafnia in 3 of 16 cells. The shift of such a cell is that of two separate faces with the oxide between them, and not of a bonded gate stack.", "check_against_measurements": "This method missed its check: for six elements, differences between mean shifts were 0.32 V off, where 0.25 was allowed and predicting no change gives 0.44. That supports a large change's direction, and not its size. The other quantities are unchecked. No measured shift was compared for P. No measured shift was compared for Po.", "limits": "There is no silicon channel, gate metal or fixed charge, and the layer was put at the interface by hand. The potentials have no explicit long-range electrostatics. PET-MAD's energies favour large dipoles more than r²SCAN's do, so it probably exaggerates differences between layers. The slab's free faces can set its gap. The melt's height is fixed by an assumed volume for each oxide, which the added thickness mostly repeats.", "note": "This is one small glass. Its step scatters from glass to glass by 0.6 to 1.2 V, depending on the layer, so only the mean of many is a prediction. A state's shares are as the DFT code divides it among the atoms, and another division would give other shares.", "zero_of_the_shifts": "The blank only adds HfO₂ to HfO₂, which should shift nothing, yet its vacuum step lies 0.26 ± 0.05 V from that of the stack with no layer, for an unknown cause. So the zero of these shifts is unsure by about that much, and those from the blank were mostly more negative than the measured ones.", "threshold_shift_of_all_cells_V": {"mean": -1.216, "standard_error": 0.086, "cells": 121, "mean_from_the_stack_with_no_layer": -0.967}, "r2SCAN": {"vacuum_step_hafnia_less_silica_eV": -1.605, "slab_gap_eV": 3.333, "highest_filled_state_shares": {"O": 0.96, "Si": 0.0, "Hf": 0.04, "Po": 0.0, "P": 0.0}, "lowest_empty_state_shares": {"O": 0.45, "Si": 0.0, "Hf": 0.03, "Po": 0.49, "P": 0.03}, "threshold_shift_V": 0.035, "largest_force_left_eV_per_angstrom": 0.059, "dopants": {"P": {"effective_coordination_number": 3.97, "oxygen_bond_angstrom": 1.538, "share_of_its_oxygens_on_Si": 0.08, "share_of_its_oxygens_on_Hf": 0.71}, "Po": {"effective_coordination_number": 3.73, "oxygen_bond_angstrom": 2.097, "share_of_its_oxygens_on_Si": 0.0, "share_of_its_oxygens_on_Hf": 0.44}}, "Si_O_Si_bridges": 46, "oxygens_on_one_Si": 4, "O_O_bonds": 0}, "structure_from_the_learned_potentials": {"cell_angstrom": [10.5, 10.5, 30.0], "elements": "O Si Si O O Si Si O O Si O O O O O O Si Si O O O O O Si O O O O O Si O O Si Si Si O O O O O Si O Si O O Si O Si O O O O O O Si Si Si O Si O Si O O O O O Si Si Si O O O O O O O Hf O O Hf Hf O Hf O Hf O O Hf O O O Hf O O Hf O Hf O O Hf O O O O Hf O O O Hf Hf O O O Hf O Hf O Hf O O O Hf O Hf O Hf O O O Hf O O Hf O O Hf O Hf O O O Hf O O Po O O P O O O P O P P O O O O P O O P Po O O O O O O O", "tags": "011101101001001000001100111100000101100011010011010001100011010011011000122121121211212112122221111211222212211222212111211221121211122122112122111111111111111111111111111", "positions_angstrom": [[3.617, 1.126, 7.233], [0.106, 2.756, 10.758], [8.226, 1.344, 11.745], [8.154, 0.816, 10.195], [2.63, 7.328, 5.406], [6.854, 5.67, 11.578], [2.822, 1.586, 11.219], [6.095, 4.151, 5.643], [7.881, 8.684, 14.411], [1.507, 3.139, 6.029], [9.418, 0.23, 5.86], [1.963, 8.47, 9.77], [2.141, 4.634, 5.79], [0.182, 6.115, 5.852], [6.083, 2.786, 9.954], [10.441, 2.784, 5.696], [6.279, 2.517, 5.833], [1.749, 6.162, 6.182], [7.219, 9.412, 6.711], [8.988, 1.961, 7.783], [4.89, 1.1, 13.942], [9.354, 2.535, 11.779], [2.459, 2.173, 5.132], [8.832, 9.543, 6.812], [6.018, 4.332, 12.001], [4.278, 8.608, 10.769], [0.03, 6.657, 10.868], [10.37, 4.669, 15.382], [9.32, 8.074, 6.416], [2.61, 7.685, 8.502], [4.846, 8.746, 6.173], [6.202, 2.205, 7.432], [6.778, 5.261, 6.633], [9.07, 9.452, 13.679], [9.443, 6.507, 6.788], [0.077, 1.494, 9.716], [6.775, 1.853, 12.201], [1.699, 2.822, 7.624], [9.465, 6.393, 8.419], [7.808, 2.2, 5.381], [0.424, 7.367, 12.26], [5.859, 6.508, 10.621], [3.26, 8.761, 5.949], [1.929, 8.011, 12.238], [5.09, 1.649, 5.116], [9.194, 1.832, 6.158], [2.916, 1.469, 9.621], [2.728, 8.934, 11.138], [9.324, 9.931, 8.311], [8.2, 5.436, 10.674], [3.969, 6.852, 8.815], [2.619, 8.9, 7.427], [6.53, 4.688, 8.133], [2.685, 10.496, 11.686], [5.697, 2.828, 11.522], [3.077, 2.262, 8.26], [6.088, 8.315, 7.079], [6.265, 6.781, 6.589], [9.631, 5.665, 9.933], [1.529, 2.538, 11.543], [3.602, 1.123, 5.602], [4.156, 2.356, 11.725], [8.343, 5.433, 6.289], [1.749, 6.509, 7.79], [8.6, 0.196, 12.786], [9.871, 8.501, 12.638], [5.746, 3.326, 8.51], [9.246, 0.904, 8.999], [5.063, 7.58, 9.789], [5.972, 8.356, 8.712], [3.092, 10.142, 5.099], [4.138, 3.494, 8.36], [7.159, 2.2, 21.22], [0.275, 7.927, 22.877], [0.324, 9.679, 24.832], [9.117, 7.132, 19.773], [1.69, 9.677, 23.357], [0.64, 4.823, 18.91], [6.328, 2.639, 15.41], [6.939, 2.67, 23.376], [0.129, 8.126, 20.757], [5.528, 0.925, 22.887], [1.924, 8.134, 16.899], [8.45, 0.749, 19.042], [9.53, 4.421, 24.468], [1.413, 8.098, 19.081], [8.383, 9.674, 24.898], [10.476, 4.302, 20.737], [0.274, 6.214, 13.455], [8.05, 4.42, 23.089], [5.397, 8.946, 15.763], [6.939, 6.171, 23.375], [3.126, 9.675, 24.892], [8.384, 6.174, 24.897], [1.69, 2.676, 23.355], [6.072, 8.569, 18.76], [5.53, 8.152, 20.574], [3.424, 9.372, 17.836], [7.408, 5.808, 18.433], [6.942, 9.672, 23.371], [2.866, 6.347, 17.466], [6.726, 9.82, 21.279], [5.569, 2.67, 24.848], [5.523, 4.42, 22.889], [1.689, 6.177, 23.357], [2.805, 7.927, 23.073], [6.9, 6.578, 20.848], [8.053, 7.922, 23.084], [9.529, 7.923, 24.467], [3.661, 4.901, 16.116], [4.861, 8.581, 13.326], [5.524, 7.916, 22.889], [8.383, 2.67, 24.901], [9.531, 0.924, 24.466], [5.57, 6.169, 24.848], [3.939, 9.816, 14.554], [0.273, 4.426, 22.876], [8.888, 0.996, 21.01], [4.26, 9.945, 20.403], [4.484, 0.996, 16.28], [0.326, 2.676, 24.833], [5.618, 1.011, 20.816], [1.614, 9.548, 21.218], [4.272, 4.424, 24.47], [5.568, 9.673, 24.838], [2.495, 6.049, 19.44], [1.206, 6.158, 21.12], [2.807, 0.925, 23.071], [1.762, 3.026, 21.206], [4.272, 7.923, 24.47], [5.462, 5.899, 15.442], [9.487, 9.648, 20.957], [2.525, 10.026, 19.524], [2.803, 4.429, 23.074], [0.325, 6.174, 24.834], [5.421, 9.878, 17.462], [0.278, 0.93, 22.876], [4.273, 0.923, 24.468], [3.935, 7.027, 20.271], [4.154, 2.377, 20.959], [8.056, 0.923, 23.081], [6.204, 7.598, 14.315], [3.126, 2.676, 24.884], [3.126, 6.177, 24.889], [6.797, 4.413, 16.594], [0.93, 9.974, 16.86], [10.405, 4.201, 9.994], [2.905, 2.784, 20.203], [8.583, 4.831, 20.446], [3.973, 3.203, 15.01], [0.184, 1.67, 15.898], [7.979, 6.094, 19.805], [2.042, 0.38, 14.743], [0.735, 5.892, 14.9], [0.761, 0.291, 15.552], [0.46, 7.027, 15.879], [7.762, 2.757, 17.763], [10.164, 10.024, 14.758], [2.795, 8.358, 15.245], [7.43, 1.287, 18.058], [5.064, 4.175, 17.461], [2.202, 5.522, 14.806], [4.92, 2.012, 15.165], [0.309, 3.49, 17.142], [7.11, 6.467, 12.934], [2.478, 1.588, 19.296], [7.248, 0.338, 16.891], [5.996, 1.154, 18.763], [3.171, 4.109, 19.508], [2.209, 3.634, 16.895], [9.989, 2.458, 20.441]]}, "structure_after_r2SCAN": {"cell_angstrom": [10.5, 10.5, 30.0], "elements": "O Si Si O O Si Si O O Si O O O O O O Si Si O O O O O Si O O O O O Si O O Si Si Si O O O O O Si O Si O O Si O Si O O O O O O Si Si Si O Si O Si O O O O O Si Si Si O O O O O O O Hf O O Hf Hf O Hf O Hf O O Hf O O O Hf O O Hf O Hf O O Hf O O O O Hf O O O Hf Hf O O O Hf O Hf O Hf O O O Hf O Hf O Hf O O O Hf O O Hf O O Hf O Hf O O O Hf O O Po O O P O O O P O P P O O O O P O O P Po O O O O O O O", "tags": "011101101001001000001100111100000101100011010011010001100011010011011000122121121211212112122221111211222212211222212111211221121211122122112122111111111111111111111111111", "positions_angstrom": [[3.617, 1.126, 7.233], [0.143, 2.763, 10.74], [8.267, 1.364, 11.734], [8.174, 0.839, 10.19], [2.63, 7.328, 5.406], [6.902, 5.708, 11.575], [2.872, 1.603, 11.228], [6.095, 4.151, 5.643], [8.275, 8.718, 14.503], [1.507, 3.139, 6.029], [9.418, 0.23, 5.86], [1.98, 8.484, 9.776], [2.141, 4.634, 5.79], [0.182, 6.115, 5.852], [6.078, 2.823, 9.97], [10.441, 2.784, 5.696], [6.279, 2.517, 5.833], [1.749, 6.162, 6.182], [7.219, 9.412, 6.711], [8.988, 1.961, 7.783], [5.217, 1.311, 14.19], [9.402, 2.544, 11.773], [2.459, 2.173, 5.132], [8.832, 9.543, 6.812], [6.077, 4.37, 12.032], [4.322, 8.62, 10.75], [0.066, 6.64, 10.933], [10.704, 4.948, 15.645], [9.32, 8.074, 6.416], [2.61, 7.685, 8.502], [4.846, 8.746, 6.173], [6.202, 2.205, 7.432], [6.778, 5.261, 6.633], [9.334, 9.583, 13.672], [9.443, 6.507, 6.788], [0.102, 1.497, 9.704], [6.828, 1.89, 12.198], [1.699, 2.822, 7.624], [9.465, 6.393, 8.419], [7.808, 2.2, 5.381], [0.556, 7.38, 12.284], [5.873, 6.498, 10.617], [3.26, 8.761, 5.949], [2.087, 7.964, 12.231], [5.09, 1.649, 5.116], [9.194, 1.832, 6.158], [2.959, 1.482, 9.636], [2.786, 8.942, 11.118], [9.324, 9.931, 8.311], [8.233, 5.445, 10.665], [3.969, 6.852, 8.815], [2.619, 8.9, 7.427], [6.53, 4.688, 8.133], [2.768, 10.5, 11.695], [5.738, 2.867, 11.544], [3.077, 2.262, 8.26], [6.088, 8.315, 7.079], [6.265, 6.781, 6.589], [9.668, 5.678, 9.939], [1.566, 2.54, 11.534], [3.602, 1.123, 5.602], [4.207, 2.342, 11.789], [8.343, 5.433, 6.289], [1.749, 6.509, 7.79], [8.629, 0.193, 12.757], [10.121, 8.626, 12.63], [5.746, 3.326, 8.51], [9.262, 0.907, 8.992], [5.079, 7.568, 9.78], [5.972, 8.356, 8.712], [3.092, 10.142, 5.099], [4.138, 3.494, 8.36], [7.594, 2.469, 21.286], [0.707, 8.197, 22.94], [0.756, 9.948, 24.894], [9.582, 7.38, 19.813], [2.122, 9.947, 23.419], [1.038, 5.02, 18.942], [6.735, 2.965, 15.441], [7.371, 2.94, 23.438], [0.577, 8.392, 20.816], [5.959, 1.195, 22.949], [2.31, 8.434, 16.922], [8.923, 1.055, 19.076], [9.962, 4.691, 24.53], [1.848, 8.401, 19.123], [8.814, 9.944, 24.96], [10.9, 4.562, 20.8], [0.459, 6.314, 13.565], [8.482, 4.69, 23.151], [5.748, 9.354, 15.651], [7.371, 6.441, 23.438], [3.557, 9.945, 24.954], [8.816, 6.444, 24.96], [2.122, 2.946, 23.417], [6.44, 8.912, 18.731], [5.997, 8.461, 20.552], [3.796, 9.712, 17.847], [7.876, 6.049, 18.465], [7.374, 9.942, 23.433], [3.224, 6.621, 17.498], [7.182, 10.108, 21.318], [6.001, 2.94, 24.91], [5.955, 4.69, 22.951], [2.12, 6.447, 23.419], [3.237, 8.197, 23.135], [7.342, 6.882, 20.842], [8.485, 8.192, 23.146], [9.961, 8.193, 24.529], [4.048, 5.219, 16.136], [5.205, 8.737, 13.215], [5.956, 8.186, 22.951], [8.815, 2.94, 24.963], [9.963, 1.193, 24.528], [6.001, 6.438, 24.91], [4.248, 9.982, 14.348], [0.705, 4.695, 22.938], [9.312, 1.244, 21.076], [4.701, 10.221, 20.48], [4.932, 1.526, 16.588], [0.758, 2.946, 24.895], [6.051, 1.294, 20.881], [2.053, 9.806, 21.281], [4.704, 4.694, 24.532], [6.0, 9.942, 24.901], [2.936, 6.337, 19.481], [1.642, 6.421, 21.151], [3.239, 1.194, 23.133], [2.197, 3.309, 21.271], [4.704, 8.193, 24.532], [5.819, 6.215, 15.483], [9.924, 9.9, 21.015], [2.981, 10.295, 19.605], [3.235, 4.699, 23.136], [0.757, 6.444, 24.896], [5.79, 10.221, 17.389], [0.71, 1.2, 22.938], [4.705, 1.193, 24.53], [4.378, 7.34, 20.262], [4.582, 2.653, 21.014], [8.488, 1.192, 23.143], [6.523, 7.787, 14.301], [3.558, 2.945, 24.946], [3.558, 6.447, 24.951], [7.187, 4.672, 16.678], [1.245, 10.184, 16.697], [10.447, 4.215, 9.991], [3.332, 3.064, 20.265], [9.005, 5.102, 20.518], [4.392, 3.527, 15.038], [0.661, 1.945, 15.791], [8.433, 6.356, 19.839], [2.36, 0.517, 14.574], [1.038, 6.118, 14.999], [1.088, 0.53, 15.411], [0.836, 7.344, 15.876], [8.17, 3.047, 17.806], [10.427, 10.368, 14.607], [3.275, 8.565, 15.308], [7.862, 1.566, 18.12], [5.445, 4.517, 17.521], [2.5, 5.734, 14.858], [5.304, 2.33, 15.328], [0.806, 3.655, 17.237], [7.22, 6.565, 12.889], [2.886, 1.866, 19.366], [7.674, 0.639, 16.936], [6.459, 1.422, 18.852], [3.588, 4.393, 19.572], [2.678, 3.884, 16.964], [10.413, 2.72, 20.541]]}, "run_times": ["melt and quench of 2 cells with the learned potential PET-MAD, 64 runs (171 atoms): 2,550 to 6,141 s each on 4 vCPUs (AMD EPYC, Intel Xeon).", "r²SCAN relaxation, 126 runs (171 atoms): 370 to 3,231 s each on 16 vCPUs (AMD EPYC, Intel Xeon).", "HSE06 single point, 4 runs (171 atoms): 713 to 1,000 s each on 16 vCPUs (AMD EPYC)."]}